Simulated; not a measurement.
{"film": "amorphous In₂O₃", "defect": "one added H", "series": "Added H atoms in amorphous In₂O₃, from site to site", "method": "Plane-wave PAW DFT in our DFT code, at the one k-point (¼, ¼, ¼) and at the film's own fixed lattice. r²SCAN found the structures, with the middle of a smooth cutoff at 330 eV in the searches and then at 540 eV. HSE06, DD-PBE0 and HISS are single points at those structures, at 510 eV. DD-PBE0 has 1/ε∞ = 0.243 of exact exchange, by the film's calculated ε∞, and HISS is a double range-separated hybrid. An even number of electrons was relaxed without spin, and then tested for a lower magnetic state in r²SCAN, but in the hybrids only at saddles with a narrow gap. \"HSE06, relaxed\" is no single point, but has each structure converged again in HSE06. At each charge DFT relaxed starting structures about the site, and for a full shell that stayed there a learned potential proposed more. The lowest form at the site was taken, which needn't be the lowest in the cell. Where hops were searched, it then settled, step by step, into any lower minimum that it reaches with its electrons kept, either over less than 0.2 eV or, if that minimum is no hop away, by a way no higher than its lowest hop. Values are for the settled form unless they say otherwise. H was searched throughout one sphere, of radius 3.5 Å about an O, so its forms lie at different places. At +1 it's a hydroxyl. At −1 it was searched as H⁻ on metal, and separately as a hydroxyl beside two electrons that metals trap within 4.2 Å of the H, and a level takes the lower of those in each method unless it says otherwise. That second search mostly began by drawing two metals together as the O between them made way. It had no learned potential, hops or settling, so how fast its form arises is unknown, and charge 0 wasn't started from it. A hop moves an O or H by over 1.5 Å to another site, or changes what an H is bonded to. It keeps any trapped electrons at every minimum and saddle on its way, and in r²SCAN has a barrier back of at least 0.15 eV. Its barrier is r²SCAN's highest saddle over the start, with no zero-point energy or correction for images. Where it has several, those within 0.1 eV of that one were tested too, and some lower ones, as where its prefactor is large. Its rate adds the waiting time over any of them that lengthens the wait by a quarter or more in some method. An untested one may still be the slowest. A rate is along that one way, and counts no time in any minimum but the start. A hop's end may fall further. A single hop may be undone, so these aren't the activation energies of diffusion. Climbing-image nudged elastic bands (NEBs) ran towards the likeliest neighbouring minima. A saddle was sought at each hump, and any that converged was relaxed down both sides, until saddles, or NEBs with no hump, joined the two ends, or a few rounds had run. The lowest hops found are given, with each sort of end in turn. Rates are from harmonic transition-state theory with quantum modes and no thermal expansion, times Skodje and Truhlar's tunnelling factor for a parabolic barrier. A prefactor is one saddle's rate divided by exp(−barrier/kT), so it includes the zero-point energy, which the barrier leaves out. Every method's rate has r²SCAN's prefactor, in which any other mode within 15 cm⁻¹ of zero counts as 15. The modes are the whole cell's, at the lower cutoff. Structures and charges are r²SCAN's. In, Ga and Zn count as bonded to O within 2.65, 2.35 and 2.5 Å, and to H within 2.45, 2.2 and 2.25. A bond to O is broken or made if it passes that by 0.15 Å on both sides. Coordinates are in Å from the O, the vacant site, the H or the middle of two H.", "film's_making": "The film is modelled by 7 cubic, periodic and stoichiometric cells of 180 atoms, with no surface and no hydrogen of their own. A learned potential cooled each from a melt, at 30 K/ps from 1,900 to 700 K, at no pressure. Most compositions were cooled more slowly, but those like this one then tend to crystallise. 5 more of this film's cells were dropped for beginning to crystallise. r²SCAN relaxed the cells to zero pressure, though a cube keeps a shear stress of about 1 GPa, and aged them: it put a vacancy (neutral, and +2) or a proton at each O, or a hydride beside each metal atom, relaxed, undid that and relaxed again, and kept any form that was over 0.04 eV lower with no O–O or metal–metal bond. A wider search can still find lower ones. A sputtered or ALD film isn't made so, and its structure may differ.", "known_errors": "At 34 sites r²SCAN's search was repeated with twice the effort and another seed. Of their 50 lowest barriers, 37 stayed within 0.05 eV. The rest moved by a median of 24%, and three several-fold, mostly as the defect began in another form. At the full cutoff and with opposite finite differences, 12 hops' r²SCAN prefactors moved by 0.08 of a decade (root mean square; 20%), but the harmonic approximation itself wasn't tested. Converged again in cells eight times as large, in r²SCAN at the lower cutoff, 61 barriers moved by 0.10 eV (root mean square; 12% of their mean), and most where the defect rearranges the film widely. Nine more had saddles whose filled level lay over r²SCAN's conduction edge or within 0.3 eV of it, and at least four of those ionised. Even with their electrons kept at the defect, the nine fell by 25% on average (17% in HSE06 at those structures), and two by over 75%. At the same structures, 31 r²SCAN barriers differed in VASP by 0.05 eV (root mean square; 6%). Against the RPA at the same structures, 36 barriers of defects with H were on average 12% lower in r²SCAN, and 7 to 8% in HSE06 and DD-PBE0, while HISS's scattered by 12%. For 24 of bare vacancies, the root mean square difference was 5% in HSE06 and DD-PBE0, 10% in r²SCAN and 14% in HISS. ", "lab_check": "We found no measurement of single hops in a film, or of H⁻'s, so only H⁺'s long-range diffusion was tested. For H⁺ in crystalline In₂O₃, HSE06's diffusivity at 450 °C was 6 times the measured one, within our bar of 30 times, but its activation energy was 44% (0.21 eV) too high, which misses our bar of 25%. In amorphous InGaZnO₄, HSE06's diffusivity (a geometric mean of eight cells) was off from four measured ones by a factor of 12 (from the logarithms' root mean square), within the bar of 30, being about 12 times too low at 100 °C and 19 times too high at 400. Its activation energy was 54% (0.44 eV) over the slope through those four, which misses the bar of 25%, and the other methods' were 46 to 68% over. The search was widened after the first comparison, in which HSE06 had a factor of 14 and 61%. The four are from one study, by way of a later paper's figure, of films rich in H whose ratio we took to be 1:1:1, and don't lie on one line: deuterium's slope up to 200 °C is 0.89 eV, and H's from 300 °C is 1.29. In crystalline ZnO, where we set no bar as measured slopes disagree, HSE06's diffusivity at 300 °C was about 85 times two measured ones, which traps may lower. Models of films' anneals and transistors' drift that were built on like calculations have missed their tests against measurements.", "cell": {"atoms": "In72 O108", "side_Å": 13.55, "film's_density_g/cm³": 6.77}, "site": "cell 2, site 110, an O that was chosen at random, apart from its cell's others", "charges": [{"charge": "+1", "start": {"hydrogen_is": "a hydroxyl", "hydrogen": [{"nearest_O_Å": 0.972, "next_O_Å": 2.46, "between_those_O_Å": 2.88, "nearest_O's_metals": "In at 2.18 Å (5 O), In at 2.20 Å (6 O), In at 2.25 Å (5 O)", "Bader_charge_e": 0.59}]}, "search": "16 relaxations at neighbouring places, 43 NEBs and 51 saddles", "hops": [{"hop": "the proton moves to another O", "saddles_on_the_way": 1, "H_moves_Å": [1.34], "film's_change": {"furthest_move": "O by 0.59 Å", "move_over_0.5_Å": "1 O", "bonds_made": "2 In–O"}, "saddle": {"its_unstable_mode_moves_most": "H", "hydrogen": [{"nearest_O_Å": 1.214, "next_O_Å": 1.28, "between_those_O_Å": 2.44, "nearest_O's_metals": "In at 2.14 Å (5 O), In at 2.14 Å (6 O), In at 2.23 Å (5 O)", "Bader_charge_e": 0.6}], "atoms_within_3.5_Å_of_the_moving_H_xyz": "H 0.00 0.00 0.00; O -0.43 -0.18 1.12; O 0.06 -0.20 -1.27; In -1.68 -1.33 -0.17; O -2.58 0.80 -0.23; O 2.26 1.78 -0.48; In 1.32 1.28 -2.27; In 2.98 -0.16 -0.15; In -2.16 1.01 1.86; In 0.72 -0.61 2.87; O 2.64 -0.25 1.93; In -1.46 2.94 -0.51; O -1.19 2.79 1.52; O -0.81 -3.33 -0.20", "imaginary_wavenumber_cm⁻¹": 1235}, "end": {"hydrogen_is": "a hydroxyl", "hydrogen": [{"nearest_O_Å": 0.975, "next_O_Å": 2.06, "between_those_O_Å": 2.83, "nearest_O's_metals": "In at 2.23 Å (6 O), In at 2.39 Å (6 O), In at 2.51 Å (6 O)", "Bader_charge_e": 0.58}]}, "end_over_the_start_eV": {"r²SCAN": 0.15, "HSE06": 0.14, "DD-PBE0": 0.14, "HISS": 0.11}, "barrier_eV": {"r²SCAN": 0.55, "HSE06": 0.61, "DD-PBE0": 0.61, "HISS": 0.71, "HSE06, relaxed": 0.62}, "barrier's_range_across_methods": {"eV": 0.16, "percent_of_their_mean": 26}, "zero-point_change_eV": -0.15, "rates": {"100 °C": {"prefactor_THz": 3700.0, "log10_of_the_rate_per_second": {"r²SCAN": 8.1, "HSE06": 7.4, "DD-PBE0": 7.4, "HISS": 6.0, "HSE06, relaxed": 7.2}, "range_in_decades": 2.2, "H's_rate_over_D's": 7.1}, "250 °C": {"prefactor_THz": 640.0, "log10_of_the_rate_per_second": {"r²SCAN": 9.5, "HSE06": 9.0, "DD-PBE0": 8.9, "HISS": 8.0, "HSE06, relaxed": 8.9}, "range_in_decades": 1.5, "H's_rate_over_D's": 3.7}, "400 °C": {"prefactor_THz": 280.0, "log10_of_the_rate_per_second": {"r²SCAN": 10.3, "HSE06": 9.9, "DD-PBE0": 9.9, "HISS": 9.1, "HSE06, relaxed": 9.8}, "range_in_decades": 1.2, "H's_rate_over_D's": 2.7}}, "notes": ["At the end, relaxing in HSE06 led to another structure, with a move of 1.2 Å, so that has no value."]}, {"hop": "the proton moves to another O", "saddles_on_the_way": 2, "at_the_highest": "a rearrangement on the way", "H_moves_Å": [0.91], "film's_change": {"furthest_move": "O by 1.50 Å", "move_over_0.5_Å": "9 O", "bonds_broken": "6 In–O", "bonds_made": "8 In–O"}, "saddle": {"its_unstable_mode_moves_most": "O", "hydrogen": [{"nearest_O_Å": 0.977, "next_O_Å": 2.59, "between_those_O_Å": 3.46, "nearest_O's_metals": "In at 2.19 Å (5 O), In at 2.21 Å (6 O), In at 2.30 Å (5 O)", "Bader_charge_e": 0.61}], "moving_O's_metals": "In at 2.02 Å (5 O), In at 2.09 Å (5 O), In at 2.09 Å (5 O)", "atoms_within_3.5_Å_of_the_moving_O_xyz": "O 0.00 0.00 0.00; In -1.81 0.84 -0.33; In 1.79 -0.38 -1.01; In 0.39 -0.51 1.99; O 2.34 -0.19 1.20; O 0.46 -1.94 -1.95; O -1.10 2.49 0.83; O -0.63 -2.46 1.34; O -2.70 -1.26 -0.69; In -1.20 -2.85 -0.76; In 0.56 3.19 -0.08; O -0.98 0.44 3.21; O 2.53 1.36 -1.83", "imaginary_wavenumber_cm⁻¹": 54}, "end": {"hydrogen_is": "a hydroxyl", "hydrogen": [{"nearest_O_Å": 0.987, "next_O_Å": 1.95, "between_those_O_Å": 2.9, "nearest_O's_metals": "In at 2.18 Å (5 O), In at 2.22 Å (6 O), In at 2.32 Å (5 O)", "Bader_charge_e": 0.62}]}, "end_over_the_start_eV": {"r²SCAN": 0.24, "HSE06": 0.35, "DD-PBE0": 0.34, "HISS": 0.52, "HSE06, relaxed": 0.36}, "barrier_eV": {"r²SCAN": 0.58, "HSE06": 0.55, "DD-PBE0": 0.56, "HISS": 0.51, "HSE06, relaxed": 0.55}, "barrier's_range_across_methods": {"eV": 0.07, "percent_of_their_mean": 13}, "zero-point_change_eV": 0.01, "other_saddles_that_slow_it": [{"over_r²SCAN's_highest_eV": {"r²SCAN": -0.04, "HSE06": 0.05, "DD-PBE0": 0.05, "HISS": 0.15}, "imaginary_wavenumber_cm⁻¹": 71, "zero-point_change_eV": -0.02, "prefactor_THz": {"100 °C": 18.0, "250 °C": 17.0, "400 °C": 16.0}}], "rates": {"100 °C": {"prefactor_THz": 6.4, "log10_of_the_rate_per_second": {"r²SCAN": 4.9, "HSE06": 4.9, "DD-PBE0": 4.9, "HISS": 4.3, "HSE06, relaxed": 4.9}, "range_in_decades": 0.6, "H's_rate_over_D's": 1.0}, "250 °C": {"prefactor_THz": 6.7, "log10_of_the_rate_per_second": {"r²SCAN": 7.1, "HSE06": 7.2, "DD-PBE0": 7.1, "HISS": 6.8, "HSE06, relaxed": 7.2}, "range_in_decades": 0.3, "H's_rate_over_D's": 1.0}, "400 °C": {"prefactor_THz": 6.7, "log10_of_the_rate_per_second": {"r²SCAN": 8.4, "HSE06": 8.4, "DD-PBE0": 8.4, "HISS": 8.2, "HSE06, relaxed": 8.4}, "range_in_decades": 0.2, "H's_rate_over_D's": 1.0}}, "notes": ["Its rates, and H's over D's (in r²SCAN), count the other saddle given too, while the barrier and the prefactor beside them are those of r²SCAN's highest alone. A height over it is from single points at both saddles, as the search left them, with spin tested only at a narrow gap. Relaxed HSE06 takes HSE06's."]}, {"hop": "the proton moves to another O", "saddles_on_the_way": 2, "at_the_highest": "H turns on its O", "H_moves_Å": [2.66], "film's_change": {"furthest_move": "O by 0.63 Å", "move_over_0.5_Å": "1 O", "bonds_made": "2 In–O"}, "saddle": {"its_unstable_mode_moves_most": "H", "hydrogen": [{"nearest_O_Å": 0.974, "next_O_Å": 2.01, "between_those_O_Å": 2.74, "nearest_O's_metals": "In at 2.22 Å (6 O), In at 2.24 Å (6 O), In at 2.30 Å (5 O)", "Bader_charge_e": 0.58}], "atoms_within_3.5_Å_of_the_moving_H_xyz": "H 0.00 0.00 0.00; O -0.69 0.59 0.34; O 1.04 -1.44 0.95; In 0.71 0.53 2.08; In -1.84 -0.15 -1.41; O 2.37 0.86 0.76; O -1.02 -2.19 -1.32; O -0.35 0.76 -2.65; In 1.01 -2.64 -0.87; O 2.60 -1.15 -1.21; In 2.71 0.93 -1.31; In -2.43 2.04 0.78; O -3.34 -0.98 -0.08", "imaginary_wavenumber_cm⁻¹": 560}, "end": {"hydrogen_is": "a hydroxyl", "hydrogen": [{"nearest_O_Å": 0.985, "next_O_Å": 1.75, "between_those_O_Å": 2.63, "nearest_O's_metals": "In at 2.14 Å (6 O), In at 2.18 Å (5 O), In at 2.48 Å (5 O)", "Bader_charge_e": 0.6}]}, "end_over_the_start_eV": {"r²SCAN": 0.36, "HSE06": 0.39, "DD-PBE0": 0.39, "HISS": 0.44, "HSE06, relaxed": 0.4}, "barrier_eV": {"r²SCAN": 0.69, "HSE06": 0.71, "DD-PBE0": 0.71, "HISS": 0.72, "HSE06, relaxed": 0.72}, "barrier's_range_across_methods": {"eV": 0.03, "percent_of_their_mean": 4}, "zero-point_change_eV": -0.05, "other_saddles_that_slow_it": [{"over_r²SCAN's_highest_eV": {"r²SCAN": -0.07, "HSE06": -0.03, "DD-PBE0": -0.03, "HISS": 0.08}, "imaginary_wavenumber_cm⁻¹": 766, "zero-point_change_eV": -0.16, "prefactor_THz": {"100 °C": 860.0, "250 °C": 220.0, "400 °C": 110.0}}], "rates": {"100 °C": {"prefactor_THz": 47.0, "log10_of_the_rate_per_second": {"r²SCAN": 4.3, "HSE06": 4.1, "DD-PBE0": 4.1, "HISS": 3.7, "HSE06, relaxed": 3.9}, "range_in_decades": 0.6, "H's_rate_over_D's": 1.7}, "250 °C": {"prefactor_THz": 37.0, "log10_of_the_rate_per_second": {"r²SCAN": 6.9, "HSE06": 6.7, "DD-PBE0": 6.7, "HISS": 6.3, "HSE06, relaxed": 6.6}, "range_in_decades": 0.6, "H's_rate_over_D's": 1.6}, "400 °C": {"prefactor_THz": 33.0, "log10_of_the_rate_per_second": {"r²SCAN": 8.3, "HSE06": 8.1, "DD-PBE0": 8.1, "HISS": 7.8, "HSE06, relaxed": 8.0}, "range_in_decades": 0.5, "H's_rate_over_D's": 1.5}}, "notes": ["Its rates, and H's over D's (in r²SCAN), count the other saddle given too, while the barrier and the prefactor beside them are those of r²SCAN's highest alone. A height over it is from single points at both saddles, as the search left them, with spin tested only at a narrow gap. Relaxed HSE06 takes HSE06's."]}]}, {"charge": "−1", "start": {"hydrogen_is": "H on metal", "hydrogen": [{"nearest_O_Å": 2.315, "its_metals": "In at 1.79 Å (5 O), In at 1.86 Å (4 O)", "Bader_charge_e": -0.44}]}, "search": "43 relaxations at neighbouring places, 19 NEBs and 28 saddles", "ionising": "It can give electrons to the conduction band, as it becomes a hydroxyl. In r²SCAN the lowest such way found has its top 0.73 eV over the start. That is only an upper bound, and has no rate, since the band lies well over its true edge at this k-point.", "hops": [{"hop": "H moves among the metals", "saddles_on_the_way": 2, "H_moves_Å": [4.68], "film's_change": {"furthest_move": "O by 1.44 Å", "move_over_0.5_Å": "3 O", "bonds_broken": "2 In–O", "bonds_made": "3 In–O"}, "saddle": {"its_unstable_mode_moves_most": "H", "hydrogen": [{"nearest_O_Å": 2.221, "its_metals": "In at 1.72 Å (4 O)", "Bader_charge_e": -0.29}], "atoms_within_3.5_Å_of_the_moving_H_xyz": "H 0.00 0.00 0.00; In 0.13 1.58 0.65; O -1.47 -1.24 1.11; O 1.62 -1.89 -0.32; O 1.52 1.64 -1.18; O -0.68 -0.90 -2.58; In 2.72 -0.15 -1.03; In 0.09 -2.79 0.98; O -1.90 2.23 0.65; In -2.90 0.22 0.74; O 0.23 1.29 2.73; In -0.70 -0.55 2.98; In 0.46 0.95 -2.99; In -2.25 -1.97 -1.48; O 0.86 -1.88 2.66; In 0.95 -2.54 -2.21", "imaginary_wavenumber_cm⁻¹": 122}, "end": {"hydrogen_is": "H on metal", "hydrogen": [{"nearest_O_Å": 2.477, "its_metals": "In at 1.86 Å (5 O), In at 2.12 Å (5 O)", "Bader_charge_e": -0.43}]}, "end_over_the_start_eV": {"r²SCAN": -0.03, "HSE06": -0.01, "DD-PBE0": -0.01, "HISS": -0.03, "HSE06, relaxed": 0.01}, "barrier_eV": {"r²SCAN": 0.59, "HSE06": 0.64, "DD-PBE0": 0.63, "HISS": 0.68, "HSE06, relaxed": 0.65}, "barrier's_range_across_methods": {"eV": 0.09, "percent_of_their_mean": 14}, "zero-point_change_eV": -0.04, "rates": {"100 °C": {"prefactor_THz": 19.0, "log10_of_the_rate_per_second": {"HSE06": 4.6, "DD-PBE0": 4.7, "HISS": 4.2, "HSE06, relaxed": 4.5}, "range_in_decades": 0.6, "H's_rate_over_D's": 1.4}, "250 °C": {"prefactor_THz": 15.0, "log10_of_the_rate_per_second": {"HSE06": 7.0, "DD-PBE0": 7.1, "HISS": 6.7, "HSE06, relaxed": 6.9}, "range_in_decades": 0.4, "H's_rate_over_D's": 1.3}, "400 °C": {"prefactor_THz": 14.0, "log10_of_the_rate_per_second": {"HSE06": 8.4, "DD-PBE0": 8.4, "HISS": 8.1, "HSE06, relaxed": 8.3}, "range_in_decades": 0.3, "H's_rate_over_D's": 1.2}}, "notes": ["At the saddle, in r²SCAN, the highest filled level lies over the conduction edge or within 0.3 eV of it, so in a larger cell the band may take its electrons."]}, {"hop": "H moves among the metals", "saddles_on_the_way": 1, "H_moves_Å": [3.72], "film's_change": {"furthest_move": "O by 1.43 Å", "move_over_0.5_Å": "6 O and 1 In", "bonds_broken": "3 In–O", "bonds_made": "4 In–O"}, "saddle": {"its_unstable_mode_moves_most": "H", "hydrogen": [{"nearest_O_Å": 2.234, "its_metals": "In at 1.75 Å (4 O), In at 2.14 Å (5 O)", "Bader_charge_e": -0.38}], "atoms_within_3.5_Å_of_the_moving_H_xyz": "H 0.00 0.00 0.00; In -0.36 1.69 0.31; In -0.01 -2.14 -0.17; O -1.90 -1.16 -0.16; O 1.75 1.58 0.69; O 1.07 -1.65 1.56; O 1.80 -1.18 -1.39; O -1.95 1.53 1.69; In 1.68 0.12 2.49; O -0.66 -0.27 -2.94; O -1.09 2.42 -1.47; In -2.61 -0.48 1.60; In 3.11 0.35 -0.39; In -2.49 -1.00 -2.12", "imaginary_wavenumber_cm⁻¹": 112}, "end": {"hydrogen_is": "H on metal", "hydrogen": [{"nearest_O_Å": 2.606, "its_metals": "In at 2.07 Å (5 O), In at 2.09 Å (4 O)", "Bader_charge_e": -0.51}]}, "end_over_the_start_eV": {"r²SCAN": 0.1, "HSE06": 0.21, "DD-PBE0": 0.2, "HISS": 0.29}, "barrier_eV": {"r²SCAN": 0.84, "HSE06": 0.79, "DD-PBE0": 0.79, "HISS": 0.74, "HSE06, relaxed": 0.82}, "barrier's_range_across_methods": {"eV": 0.1, "percent_of_their_mean": 12}, "zero-point_change_eV": -0.02, "rates": {"100 °C": {"prefactor_THz": 13.0, "log10_of_the_rate_per_second": {"r²SCAN": 1.7, "HSE06": 2.4, "DD-PBE0": 2.4, "HISS": 3.1, "HSE06, relaxed": 2.1}, "range_in_decades": 1.3, "H's_rate_over_D's": 1.3}, "250 °C": {"prefactor_THz": 11.0, "log10_of_the_rate_per_second": {"r²SCAN": 4.9, "HSE06": 5.5, "DD-PBE0": 5.4, "HISS": 5.9, "HSE06, relaxed": 5.2}, "range_in_decades": 1.0, "H's_rate_over_D's": 1.3}, "400 °C": {"prefactor_THz": 11.0, "log10_of_the_rate_per_second": {"r²SCAN": 6.7, "HSE06": 7.1, "DD-PBE0": 7.1, "HISS": 7.5, "HSE06, relaxed": 6.9}, "range_in_decades": 0.7, "H's_rate_over_D's": 1.2}}, "notes": ["At the end, relaxing in HSE06 led to another structure, with a move of 0.6 Å, so that has no value."]}]}], "note_on_the_runs": "A run of rough relaxations has up to four, with the time of all and the steps of the longest.", "run_times": ["rough r²SCAN relaxations of a search, in our DFT code, 16 runs (181 atoms): 120 to 774 s each on 8 vCPUs (AMD EPYC).", "rough r²SCAN bands, with their saddles and descents, in our DFT code, 62 runs (181 atoms): 211 to 3,484 s each on 8 vCPUs (AMD EPYC, Intel Xeon).", "r²SCAN saddle search and single point, in our DFT code, 6 runs (181 atoms): 345 to 662 s each on 8 vCPUs (AMD EPYC, Intel Xeon).", "single points in HSE06, DD-PBE0, HISS, with the search for lower states, in our DFT code, 10 runs (181 atoms): 41 to 121 s each on one H200.", "HSE06 saddle search and single point, in our DFT code, 5 runs (181 atoms): 38 to 44 s each on one H200.", "r²SCAN relaxation and single point, in our DFT code, 5 runs (181 atoms): 281 to 444 s each on 8 vCPUs (AMD EPYC, Intel Xeon).", "HSE06 relaxation and single point, in our DFT code, 5 runs (181 atoms): 25 to 32 s each on one H200.", "the whole cell's rough r²SCAN force constants, by finite differences, in our DFT code, 7 runs (181 atoms): 220 to 259 s each on one H200.", "the whole cell's rough r²SCAN force constants, by finite differences, in our DFT code, 2 runs (181 atoms): 228 to 243 s each on one H100.", "single points in r²SCAN, HSE06, DD-PBE0, HISS, with the search for lower states, in our DFT code, 4 runs (181 atoms): 45 to 60 s each on one H100."]}